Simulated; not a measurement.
{"formula": "NaCeSe4", "space_group": "P4/nbm", "property": "refractive index and optical absorption", "method": {"name": "r²SCAN+rVV10 by independent particles, moved to HSE06's gap, without excitons, local fields, phonons or spin–orbit coupling", "program": "dft", "known_error": "We have no test on magnets, and in our tests on 54 other crystals with direct gaps over 1.2 eV, it missed the refractive index measured below the gap by 3% on average."}, "notes": ["Spin–orbit coupling, which is left out, splits a partly filled f shell, and may change the gap and this spectrum markedly.", "The onsets share the error of HSE06's gap. We have no test on such magnets, and in our tests on 44 magnetic insulators of 3d metals HSE06 missed the measured gap by 0.7 eV on average.", "Coordinates of k are in the reciprocal axes of the conventional cell.", "The remaining notes are on the crystal's structure and ground state.", "r²SCAN leaves the 4f electron of trivalent Ce at the Fermi level, which can make an insulator a metal. A partly filled 4f shell has several states in r²SCAN, and a calculation can end in one that is up to 0.1 eV per atom above the lowest.", "Beside the open 4f shell of trivalent Ce, Eu or Yb, the gap in r²SCAN+rVV10 usually opens at the 4f levels, and was 4 to 8 times too narrow in our tests on five oxides.", "r²SCAN+rVV10 can choose the wrong magnetic order, or give one to a crystal that really has none."], "caution": "The crystal's structure or ground state is in some doubt; see the notes after the results.", "structure": {"origin_choice": 2, "cell": {"a": 6.307, "c": 7.57}, "sites": [["Na", "2a", 0.25, 0.25, 0], ["Ce", "2b", 0.25, 0.25, 0.5], ["Se", "8m", 0.1156, 0.8844, 0.2592]], "relaxed_in": "r²SCAN+rVV10", "starting_structure": "a guess, made by putting other elements into another crystal's structure, and relaxing or resizing it with learned potentials"}, "values": {"refractive_index_at_long_wavelengths": 2.62, "electronic_permittivity": 6.85, "refractive_index_at_589_nm": 3.31, "refractive_index_at_589_nm_by_polarisation": {"across c": 3.63, "along c": 2.54}, "birefringence_at_long_wavelengths": 0.538, "birefringence_at_589_nm": 1.088, "abbe_number": null, "onset_of_direct_absorption_at_1_per_μm_eV": 2.12, "onset_above_band_gap_eV": 0.7, "onset_of_direct_absorption_at_10_per_μm_eV": 2.15, "direct_absorption_at_589_nm_per_μm": 0, "efficiency_of_an_ideal_solar_cell_0.5_μm_thick_by_direct_absorption_percent": 11.7}, "ground_state": {"method": "r²SCAN+rVV10", "program": "dft", "energy_above_hull_meV_per_atom": 20, "magnetic_order": "ferromagnetic", "kind_of_order_is_decided_in_this_method": false}, "notes_on_the_results": {"notes": ["Every transition is moved up by 1.47 eV, which makes the least direct gap 2.12 eV, as in HSE06. The band gap in HSE06 is 1.41 eV, and without a phonon or the flip of a spin nothing is absorbed between the two.", "The transition across r²SCAN+rVV10's least direct gap, at a point near k = (0.26, 0.26, 0.03), is weak: its Kane energy 2|p|²/m is 0.06 eV, as a mean over polarisations (0.08 across c and 0.02 along c). That is summed over the 2 transitions within about 0.03 eV of the lowest. The first transition at that point whose mean Kane energy is 1 eV or more lies 2.22 eV higher. But absorption is strong just above that gap, so the transition across the least direct gap doesn't describe the edge.", "The polarisations' onsets lie close together: their spread, from where one reaches 1 per μm to where all do, is 0.01 eV.", "Up to 9 eV, the mean ε₂, smoothed by 0.1 eV, has peaks of 3.3 at 2.2 eV, 9.5 at 5.6 eV and 8.3 at 7.7 eV.", "The mean index doesn't rise from 656 nm to 486, where it is 2.89 and 2.73, so it has no Abbe number.", "Sunlight (AM1.5G) offers 32.4 mA/cm² above the band gap of 1.41 eV, of which a film 500 nm thick on a mirror, with no reflection at its front, absorbs 11.7 by direct transitions. With only the radiative loss of a perfect absorber with that gap, a film's efficiency would be 11.7%. That is as uncertain as the absorption near the edge.", "The shift exceeds the gap that it corrects, so the strength of the absorption near the edge is uncertain. Where that absorption is strong, the index is uncertain too, even at long wavelengths. In a magnet one shift for all transitions is crude, and those within an ion's own shell, which colour many such crystals, are missing. Local fields, which are strong in a molecule or a molecular ion, would lower the index most along its bonds, and can halve the birefringence. r²SCAN+rVV10 misplaces the f levels of Ce, so the transitions from or to them are unreliable.", "The remaining notes are on the crystal's structure and ground state.", "The magnetic order is undecided, since the states that were compared may fill their orbitals differently.", "An earlier run with moments ended about 28 meV per atom below the ground state that is given, in a state of the electrons that the final runs didn't find again. So the crystal's energy is probably too high by about that, and the differences between its magnetic orders are in doubt."]}, "run_times": {"this_property": ["HSE06 single point with band energies, 2 runs (12 atoms, 32 k-points, bands at 2 k-points, spin-polarised): 2.5 to 7.0 min each on 16 vCPUs (Intel Xeon).", "PBEsol+U single point, 2 runs (12 atoms, 8 k-points, spin-polarised): 16 to 37 s each on 4 vCPUs (Intel Xeon).", "PBEsol+U search for the lowest filling of the orbitals (12 atoms, 8 k-points, spin-polarised, light settings): 31 s on 4 vCPUs (Intel Xeon).", "r²SCAN+rVV10 single point with independent-particle optics, 2 runs (12 atoms, 288 k-points, spin-polarised): 1.9 min (1 k-point for the optics, 43 empty bands) and 20 min (80 empty bands, k·p interpolation between the k-points) on 16 vCPUs (Intel Xeon).", "Together these used 8.4 vCPU-hours."]}}